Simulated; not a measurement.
{"formula": "Rb3KZn2F9", "space_group": "P-3m1", "property": "band gap", "method": {"name": "HSE06, without phonons or spin–orbit coupling", "program": "dft", "known_error": "In our tests HSE06 and r²SCAN disagreed on which magnets are half-metals, as on Co₂MnSi and Co₂FeSi, and we have no test of one spin's gap against measurement."}, "notes": ["HSE06 exaggerates a metal's splitting of the spins, and can make a half-metal of one that really has no such gap, or no moments.", "The calculation keeps the crystal's symmetry, so it could miss a gap that needs orbitals or charges to order, or atoms to pair.", "The remaining notes are on the crystal's structure and ground state.", "Without a U, r²SCAN can turn an insulating oxide or halide with moments into a metal.", "r²SCAN can give a metal moments that are too large, or that the real one lacks, and can choose the wrong order."], "caution": "The crystal's structure or ground state is in some doubt; see the notes after the results.", "structure": {"cell": {"a": 5.987, "c": 7.655}, "sites": [["Rb", "1a", 0, 0, 0], ["Rb", "2d", "1/3", "2/3", 0.3308], ["K", "1b", 0, 0, 0.5], ["Zn", "2d", "1/3", "2/3", 0.853], ["F", "3e", 0.5, 0, 0], ["F", "6i", 0.1811, 0.8189, 0.7086]], "relaxed_in": "r²SCAN", "starting_structure": "a calculated one from the Alexandria database"}, "values": {"band_gap_eV": 0.0, "gap_of_one_spin_eV": 7.76, "sizes_of_the_largest_moments_within_atomic_spheres_μB": {"Zn": 0.14, "F": 0.1}}, "ground_state": {"method": "r²SCAN", "program": "dft", "energy_above_hull_meV_per_atom": 11, "band_gap_eV": 0.0, "magnetic_order": "ferromagnetic", "kind_of_order_is_decided_in_this_method": false}, "notes_on_the_results": {"notes": ["It is a half-metal in HSE06: the majority spin has a gap of 7.76 eV, with the Fermi level about 0.9 eV above the gap's lower edge.", "In r²SCAN it is a half-metal too.", "The remaining notes are on the crystal's structure and ground state.", "The magnetic order is undecided, since the lowest states are too close to rank with confidence.", "The Zn ions lie on a symmetry axis and, by a rough count from the net moment, may have their d level partly filled. Uniform strains that split it led to no clearly lower state, but no run started from a Jahn–Teller distortion that alternates from ion to ion. So r²SCAN could have missed a gap that needs such a distortion, or an order of the orbitals or charges.", "The ground state's Fermi level lies about 0.2 eV below a gap of about 5.7 eV, with 1 hole between them for every 15 atoms."]}, "run_times": {"this_property": ["HSE06 single point with band energies (15 atoms, 100 k-points, bands at 5 k-points, spin-polarised): 1.8 min on 16 vCPUs (Intel Xeon)."]}}